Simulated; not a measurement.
{"formula": "Am5CmN6", "space_group": "C2/m", "property": "magnetic ground state among collinear orders", "method": {"name": "r²SCAN", "program": "dft", "known_error": "On compounds of Ce, Yb and the actinides in our tests, it told rightly whether a magnet has a net moment or is an antiferromagnet in 29 of 41, and gave moments to 30 of 43 that have no magnetic order."}, "notes": ["The moments are spins alone, and a site's is that within a sphere whose radius is about 0.4 of its atom's shortest bond.", "A label such as Am1 counts that element's sites, in the structure's order.", "The values with spin–orbit coupling rest on a further run, with no atom moved and the spins started along c. All the others leave it out.", "The polarisation is averaged over about 0.1 eV.", "Nearly all the compounds of Am and Cm from which the hull is built are copies of like elements' compounds, so a missing competing phase is likelier than usual.", "A partly filled 5f shell has several states in r²SCAN, and a calculation can end in one that is up to 0.1 eV per atom above the lowest, with another gap and another ranking of the magnetic orders. In our tests, r²SCAN's volumes for metals with moments on americium ran from 4 to 15% too large. In our tests against measurement, r²SCAN bound trivalent americium too weakly, by about 0.8 eV for each Am atom, and tetravalent by 0.4. So it can make americium divalent where it really isn't.", "The moments on americium are the spins alone, without the orbital moment. In trivalent americium, the usual kind, the orbital moment cancels the spin, so americium may really have no moment.", "The fillings of the 5f orbitals in these states weren't compared, so some of the difference between them may not be a coupling of the spins.", "r²SCAN can give a metal moments that are too large, or that the real one lacks, and can choose the wrong order."], "caution": "Some of these results are doubtful; see the notes after them.", "structure": {"cell": {"a": 6.132, "b": 10.617, "c": 6.131, "beta": 109.48}, "sites": [["Am", "2a", 0, 0, 0], ["Am", "4g", 0, 0.3328, 0], ["Am", "4h", 0, 0.1666, 0.5], ["Cm", "2d", 0, 0.5, 0.5], ["N", "4i", 0.2491, 0, 0.7519], ["N", "8j", 0.2489, 0.1679, 0.2491]], "relaxed_in": "r²SCAN", "starting_structure": "a guess, made by putting other elements into another crystal's structure, with its cell estimated from like compounds, by learned potentials and a fit to DFT's volumes"}, "values": {"magnetic_order": "ferromagnetic", "kind_of_order_is_decided_in_this_method": true, "net_moment_μB_per_formula_unit": 37.0, "magnetisation_T": 2.29, "site_moments_μB": {"Am1": 5.59, "Am2": 5.58, "Am3": 5.61, "Cm": 6.51, "N1": -0.34, "N2": -0.34}, "spin_polarisation_at_fermi_level_percent": 100, "whole_band_gap_of_the_insulating_spin_eV": 1.45, "with_spin_orbit": {"sizes_of_spin_moments_μB": {"Am": 5.37, "Cm": 6.32, "N": 0.3}, "net_spin_moment_μB_per_formula_unit": 36.0}, "without_it_on_the_same_k_points": {"sizes_of_spin_moments_μB": {"Am": 5.59, "Cm": 6.51, "N": 0.34}, "net_spin_moment_μB_per_formula_unit": 37.0}, "list_of_orders": [{"order": "parallel spins", "energy_meV_per_magnetic_atom": 0}, {"order": "Am opposed to Cm (spins opposed in none of the Am2–Am2 pairs at 3.53 Å, none of the Am2–Am3 pairs at 3.54 Å, none of the Am1–Am3 pairs at 3.54 Å, all of the Am1–Cm pairs at 3.54 Å, all of the Am3–Cm pairs at 3.54 Å, all of the Am2–Cm pairs at 5.00 Å, none of the Am1–Am3 pairs at 5.01 Å and all of the Am1–Cm pairs at 5.01 Å)", "energy_meV_per_magnetic_atom": 54}, {"order": "spins opposed in none of the Am2–Am2 pairs at 3.53 Å, none of the Am2–Am3 pairs at 3.54 Å, all of the Am1–Am3 pairs at 3.54 Å, all of the Am1–Cm pairs at 3.54 Å, none of the Am3–Cm pairs at 3.54 Å, none of the Am2–Cm pairs at 5.00 Å, all of the Am1–Am3 pairs at 5.01 Å and all of the Am1–Cm pairs at 5.01 Å", "energy_meV_per_magnetic_atom": 115}, {"order": "spins opposed in none of the Am2–Am2 pairs at 3.53 Å, all of the Am2–Am3 pairs at 3.54 Å, all of the Am1–Am3 pairs at 3.54 Å, all of the Am1–Cm pairs at 3.54 Å, none of the Am3–Cm pairs at 3.54 Å, all of the Am2–Cm pairs at 5.00 Å, all of the Am1–Am3 pairs at 5.01 Å and all of the Am1–Cm pairs at 5.01 Å", "energy_meV_per_magnetic_atom": 211}]}, "ground_state": {"method": "r²SCAN", "program": "dft", "energy_above_hull_meV_per_atom": 0}, "notes_on_the_results": {"notes": ["By their coarse meshes of k-points, the list's energies can be several meV off.", "The pairs that N bridges at over 140° are Am–N–Cm at 5.00 Å (180°); and Am–N–Am at 5.01 Å (179°).", "This is the lowest state found from 33 collinear starts. The list's distances and energies, per Am or Cm atom, are from rougher runs with fewer k-points, on the structure relaxed from parallel spins. With the two compared states relaxed and with the full k-points, the best other state lies 52 meV per Am or Cm atom higher. The list leaves out further states, from +116 up.", "It is a half-metal, with its gap in the minority spin. DFT can miss strong correlation in the 5f bands of americium, so the real states at the Fermi level may be quite different.", "Spin–orbit coupling takes the ground state's density of states at the Fermi level from 0.83 to 1.14 per eV per atom. So large a change may come from a sharp peak, and is then unreliable."]}}